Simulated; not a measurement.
{"formula": "Tl3AsO4", "space_group": "P6_3", "property": "dielectric response", "method": {"name": "r²SCAN perturbation theory, at 0 K", "program": "dft", "known_error": "In our tests against measurements, in r²SCAN, electronic permittivities of main-group and closed-shell compounds were typically 4% too high (65 crystals), and static ones under 20 were 4% off (85, mostly measured at room temperature)."}, "notes": ["The indices and the reflectance, at normal incidence, hold well below the gap and above the vibrations, and the polarisability is by Clausius and Mossotti's relation. A single permittivity is a mean over directions, and the single index and the reflectance follow from the mean electronic permittivity. The principal indices are listed lowest first, and the birefringence is their spread.", "Tensors have x along a and y in the plane of a and b, and a Born tensor is that of the atom at its site's listed position, with a row for each direction of the field. An element's sites are numbered in the structure's order.", "The listed frequencies are harmonic, at Γ and transverse, with each degenerate set given once. Stability away from Γ wasn't calculated.", "The static permittivity is for a cell that keeps its shape, so it leaves out any part from a piezoelectric strain.", "The values leave out spin–orbit coupling.", "The remaining notes are on the crystal's structure and ground state.", "The gap in r²SCAN is typically 20 to 30% too narrow, by our tests."], "values": {"static_permittivity": 12.1, "electronic_permittivity": 4.25, "ionic_permittivity": 7.82, "refractive_index": 2.06, "principal_refractive_indices": [2.046, 2.046, 2.093], "birefringence": 0.047, "reflectance_below_the_gap": 0.12, "electronic_polarisability_Å3_per_formula_unit": 21.4, "static_permittivity_tensor": [[9.67, 0, 0], [0, 9.67, 0], [0, 0, 16.9]], "electronic_permittivity_tensor": [[4.19, 0, 0], [0, 4.19, 0], [0, 0, 4.38]], "born_charges_e": [{"site": "Tl", "mean": 1.7, "tensor": [[1.73, 0.04, -0.04], [0.04, 1.7, -0.15], [-0.02, 0, 1.66]]}, {"site": "As", "mean": 3.56, "tensor": [[3.42, 0.21, 0], [-0.21, 3.42, 0], [0, 0, 3.83]]}, {"site": "O1", "mean": -2.27, "tensor": [[-2.03, -0.19, 0], [0.19, -2.03, 0], [0, 0, -2.73]]}, {"site": "O2", "mean": -2.13, "tensor": [[-2.53, -0.29, 0.15], [-0.28, -1.83, 0.54], [0.03, 0.66, -2.03]]}], "infrared_active_frequencies_cm-1": [35, 50, 53, 81, 97, 116, 173, 187, 333, 364, 401, 730, 777, 794], "permittivity_that_each_adds": [1.72, 0.14, 0.5, 0.97, 0.66, 1.88, 0.3, 0.29, 0.02, 0.37, 0.6, 0.12, 0.22, 0.02], "other_optical_frequencies_cm-1": [32, 40, 45, 47, 63, 80, 108, 111, 168, 187, 321, 366, 390, 734, 793, 797], "highest_polar_longitudinal_frequency_cm-1": 811}, "structure": {"cell": {"a": 8.737, "c": 5.206}, "sites": [["Tl", "6c", 0.089, 0.3623, 0], ["As", "2b", "1/3", "2/3", 0.4849], ["O", "2b", "1/3", "2/3", 0.1552], ["O", "6c", 0.1249, 0.5253, 0.5853]], "relaxed_in": "r²SCAN", "starting_structure": "a calculated one from the Materials Project"}, "ground_state": {"method": "r²SCAN", "program": "dft", "energy_above_hull_meV_per_atom": 0, "magnetic_order": "none"}, "notes_on_the_results": {"notes": ["Of the 7.82 that the ions add to the mean permittivity, 1.88 comes from the vibration at 116 cm⁻¹ (kinetic energy 48% O, 36% As and 16% Tl), 1.72 from that at 35 cm⁻¹ (81% Tl and 14% O) and 0.97 from that at 81 cm⁻¹ (70% Tl and 21% O). The polar vibrations' mean frequency, weighted by what each adds and taken over inverse squares, is 62 cm⁻¹.", "The lowest optical vibration's kinetic energy is 91% Tl, and the highest one's 78% O and 22% As."]}, "run_times": {"this_property": ["r²SCAN DFPT Γ-point phonons, permittivity and Born charges with their ground state (16 atoms, 45 k-points, further k-points of its own for the field's response): 57 s on 16 vCPUs (AMD EPYC)."]}}